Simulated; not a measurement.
{"formula": "MnSe2", "space_group": "Pa-3", "property": "relaxed structure and ground state", "method": {"name": "AM05", "program": "VASP 6.6.1", "in_general": "The crystal is relaxed with density functional theory in VASP, a plane-wave PAW code, using AM05, a GGA functional, with spin. DFT starts from a learned potential's guess (PET-MAD or PET-OMat) where that lies near the starting structure, and from the starting structure too where the guess goes far. A few collinear magnetic orders are tried wherever a moment survives, and the relaxation keeps the starting symmetry unless such an order lowers it. All this is at 0 K, for perfectly ordered crystals, without zero-point energy, spin–orbit coupling, a Hubbard U or long-range dispersion forces. VASP gives the energies, forces and stresses, and our own optimiser moves the atoms and the cell, with the stress corrected for the finite cutoff.", "caveats": ["The ground state's runs didn't search the filling of the open d or f shell, so a state of lower energy, perhaps with a gap, may have been missed."]}, "values": {"volume_Å3_per_atom": 16.45, "density_g_per_cm3": 7.16, "formation_energy_eV_per_atom": -0.333, "band_gap_eV": 0.0, "magnetic_order": "antiferromagnetic", "net_spin_moment_μB_per_formula_unit": 0.0, "largest_atomic_spin_moment_μB": 1.71}, "structure": {"cell": {"a": 5.823}, "sites": [["Mn", "4a", 0, 0, 0], ["Se", "8c", 0.3711, 0.3711, 0.3711]], "relaxed_in": "AM05", "starting_structure": "a measured one from the Crystallography Open Database", "before_relaxation": {"space_group": "Pa-3", "cell": {"a": 6.417}, "sites": [["Mn", "4a", 0, 0, 0], ["Se", "8c", 0.393, 0.393, 0.393]]}}, "measured": ["Measured at an unlisted temperature: a = 6.417 Å (Elliott, Journal of the American Chemical Society, 1937; COD 1010097). Cells that old were often given in kX units, and so may be 0.2% too short. The relaxed volume is 25.3% smaller. In the measured cell, the relaxed fractional coordinates put every atom within 0.25 Å of its measured place."], "notes_on_the_results": {"notes": ["Relaxed MnSe₂: space group Pa-3, 12 atoms in the primitive cell, 16.45 Å³ per atom, 7.16 g/cm³", "Neighbours: Mn has 6 Se at 2.41 Å [MnSe₆ octahedron, angles 84 to 96°]. Se has 3 Mn at 2.41 Å and 1 Se at 2.60 Å.", "DFT ends in this structure both from the starting structure and from a learned potential's guess.", "Formation energy: −0.333 eV per atom, from fcc Mn (space group Fm-3m, not its usual form) and trigonal Se (space group P3_121).", "Magnetism: antiferromagnetic, with no net moment. Spins are opposed in 2/3 of the Mn–Mn pairs at 4.12 Å and in 1/3 at 5.82 Å. The moments within atomic spheres, whose radii are about 0.4 of each atom's shortest bond and so grow with it, are Mn ±1.71 μB.", "This is the lowest state found from 27 collinear starts. On the structure relaxed from parallel spins, rougher runs with fewer k-points give the states these energies in meV per Mn, by the share of Mn–Mn pairs that are opposed: 2/3 at 4.09 Å and none at 5.79 Å, −26; this order (2/3 at 4.09 Å and 1/3 at 5.79 Å), −26; half at 4.09 Å and none at 5.79 Å, −16.1; half at 4.09 Å and 2/3 at 5.79 Å, −2.8; parallel (1.1 μB on Mn), 0. With each relaxed and with the full k-points, this state lies 34 meV per Mn below parallel spins. The order that is lowest in the list ends 3.6 meV per Mn above this one. The list leaves out further states, from −1.6 up.", "Band gap (AM05): none, so it is a metal. The density of states at the Fermi level, averaged over about 0.1 eV, is 0.67 per eV per atom."]}, "run_times": {"this_calculation": ["VASP, AM05 single point, 25 runs (12 atoms): from 28 s (32 k-points, spin-polarised, light settings) to 3.3 min (256 k-points, spin-polarised) on 16 vCPUs, summing to 32 min.", "VASP, AM05 single point, 15 runs (24 atoms, spin-polarised): from 2.2 min (64 k-points, light settings) to 5.3 min (144 k-points) on 32 vCPUs, summing to 52 min.", "The learned potential PET-OMat, finite-difference Hessian to precondition DFT's relaxation, 9 runs: from 8 s (12 atoms) to 14 s (24 atoms) on 4 vCPUs (AMD EPYC), summing to 86 s.", "VASP, AM05 relaxation, 5 runs (12 atoms, spin-polarised): from 1.7 min (54 k-points, 3 steps) to 8.2 min (32 k-points, 9 steps) on 16 vCPUs, summing to 21 min.", "VASP, AM05 relaxation, 4 runs (24 atoms, spin-polarised): from 7.9 min (48 k-points, 3 steps) to 28 min (18 k-points, 16 steps) on 32 vCPUs, summing to 63 min.", "VASP, AM05 single point with band energies (24 atoms, 144 k-points, bands at 94 k-points, spin-polarised): 13 min on 32 vCPUs (Intel Xeon).", "Together these used 83 vCPU-hours."]}}